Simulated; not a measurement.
{"formula": "Pb2ZrTiO6", "space_group": "R3m", "property": "a dopant's or impurity's charge states, levels and formation energy", "of": {"defect": "Ag on Zr's site"}, "series": ["Guests on Zr's site in Pb2ZrTiO6 (R3m)", "Ag on Zr's site in different crystals"], "results": {"r²SCAN": {"method": {"name": "r²SCAN supercell at one k-point, searched from several starting structures in PBEsol, corrected for its size, and set against HSE06's band edges, with the energies of the states that are stable or nearly so from a larger supercell of 130 atoms", "program": "VASP 6.6.1 for the supercells and the alignment of the band edges, and our DFT code for the host's permittivities, gap in HSE06 and competing phases, with our own scripts for the search, the relaxations and the size correction", "known_error": "As it's run here, against 33 measured levels of 4d and 5d metals on a site (21 in Si or Ge), this method was 0.18 eV off on average, or 14% of the gap (35% at worst), and mostly too high, where guessing mid-gap is 26% off. Any that it didn't find in the gap (5) count as at its edge. That passed our mark. The tests of the method as it's run here weren't blind: the calculation, and our rules for which values count, were refined after results on those cases had been seen, though nothing was fitted to them. Formation energies were checked only for 8 interstitial 3d metals in Si, and were 0.43 eV (16%) from measured ones on average, and mostly too low.", "formation_energies": "They are VASP's, all lowered by 0.14 eV, which is our DFT code's difference from it on single points at a charge of −3, each with its own elements. That is because VASP's PAW files here are lighter."}, "values": {"host_band_gap_in_HSE06_eV": 3.88, "stable_charges": [3, 0, -1, -2, -3], "further_charges_may_be_stable": true, "transition_levels": [{"charges": "+3/0", "above_valence_band_eV": 0.61, "below_conduction_band_eV": 3.27}, {"charges": "0/-1", "above_valence_band_eV": 0.73, "below_conduction_band_eV": 3.15}, {"charges": "-1/-2", "above_valence_band_eV": 0.98, "below_conduction_band_eV": 2.89}, {"charges": "-2/-3", "above_valence_band_eV": 1.24, "below_conduction_band_eV": 2.64}], "formation_energy_with_fermi_level_at_valence_band_top_eV": {"+3": 1.39, "+2": 2.14, "+1": 2.63, "0": 3.23, "-1": 3.96, "-2": 4.95, "-3": 6.18}, "formation_energy_with_fermi_level_in_mid_gap_eV": 0.36, "growth_for_these_energies": {"favours_the_defect": "most", "chemical_potentials_from_elements_at_0_K_eV": {"Ag": 0.0, "Zr": -9.04}, "in_equilibrium_with": ["the phases into which the crystal would decompose, in its place", "elemental Ag", "O₂ gas at 1000 K and 1 bar", "solid ZrO₂ from the Materials Project"]}, "unpaired_electrons": {"+3": 0, "0": 1, "-1": null, "-2": 1, "-3": 0}, "capture_of_a_carrier": {"charge_before": -2, "captures": "electron", "zero_phonon_line_eV": 2.64, "relaxation_energy_eV": 0.96, "mean_phonon_energy_meV": 60, "huang_rhys_factor": null, "classical_barrier_to_nonradiative_capture_eV": 0.73, "emission_peak_if_radiative_eV": 1.68, "emission_width_at_300_K_eV": 0.62}}, "bader_charges": {"method": "Bader's partition of r²SCAN's density in our DFT code, on VASP's structures and spins, in units of e. They are usually much smaller than formal charges.", "by_the_cell's_charge": {"+4": {"guest": 1.22, "atom_that_it_replaces": 2.64, "nearest_neighbours": [{"element": "O", "count": 5, "mean_charge": -0.97, "in_the_perfect_crystal": -1.3}]}, "+3": {"guest": 1.2, "atom_that_it_replaces": 2.64, "nearest_neighbours": [{"element": "O", "count": 4, "mean_charge": -1.09, "in_the_perfect_crystal": -1.3}]}, "0": {"guest": 1.35, "atom_that_it_replaces": 2.64, "nearest_neighbours": [{"element": "O", "count": 6, "mean_charge": -1.12, "in_the_perfect_crystal": -1.3}]}, "−1": {"guest": 1.22, "atom_that_it_replaces": 2.64, "nearest_neighbours": [{"element": "O", "count": 6, "mean_charge": -1.16, "in_the_perfect_crystal": -1.3}]}, "−2": {"guest": 1.0, "atom_that_it_replaces": 2.64, "nearest_neighbours": [{"element": "O", "count": 6, "mean_charge": -1.2, "in_the_perfect_crystal": -1.3}]}, "−3": {"guest": 0.65, "atom_that_it_replaces": 2.64, "nearest_neighbours": [{"element": "O", "count": 4, "mean_charge": -1.22, "in_the_perfect_crystal": -1.3}]}}}, "second_code": {"method": "Our DFT code repeated the stable states in r²SCAN as single points on VASP's structures and spins, with its own PAW files and its own energies of the elements. It then searched each for a lower electronic state, with the spin free and the atoms held. The structures, the band edges, any change in a larger supercell and any hydrogen-like estimate are taken from the first calculation, so those aren't checked.", "levels_above_valence_band": {"(+3/0)": {"VASP_eV": 0.61, "dft_eV": 0.66, "difference_as_percent_of_the_gap": 1.1}, "(0/−1)": {"VASP_eV": 0.73, "dft_eV": 0.67, "difference_as_percent_of_the_gap": -1.4}, "(−1/−2)": {"VASP_eV": 0.98, "dft_eV": 0.99, "difference_as_percent_of_the_gap": 0.0}, "(−2/−3)": {"VASP_eV": 1.24, "dft_eV": 1.2, "difference_as_percent_of_the_gap": -0.9}}, "formation_energy_from_the_elements_in_mid_gap": {"VASP_eV": 9.54, "dft_eV": 9.41, "difference_as_percent": -1.4}, "search_by_charge": {"+4": "It found no state more than 0.05 eV lower.", "+3": "It found no state more than 0.05 eV lower.", "0": "It found no state more than 0.05 eV lower.", "−1": "It found no state more than 0.05 eV lower.", "−2": "It found no state more than 0.05 eV lower.", "−3": "It found no state more than 0.05 eV lower."}}, "g0w0": {"method": "Our DFT code ran G₀W₀ from r²SCAN, without spin–orbit coupling, on the host's own cell, with a k-mesh of 4×4×4, and on the defect's closed shells, with the supercell's 60 sites and one k-point. A closed shell's quasiparticle gives the level with the atoms held, and our own code corrects that for the cell's size, taking its charge as a point. VASP's energy of the relaxation that follows is added where an electron leaves, and subtracted where one arrives. A level that takes several electrons at once is the mean of its steps. These levels weren't converged in the cell's size or checked against measurements, and a d or f level can depend strongly on the functional from which G₀W₀ starts.", "host's_gap_eV": 4.11, "levels": {"(+3/0)": {"r²SCAN's_level_as_percent_of_HSE06's_gap": 16, "doubt": "Our DFT code warned of this quasiparticle, or it mixes several of r²SCAN's orbitals.", "G₀W₀'s_level_above_its_valence_band_eV": 0.66, "as_percent_of_its_gap": 16, "steps": [{"from_charge": 3, "to_charge": 2, "r²SCAN's_relaxation_energy_eV": 0.73, "change_in_a_larger_supercell_eV": -0.34}, {"from_charge": 1, "to_charge": 2, "G₀W₀'s_level_with_the_atoms_held_eV": 0.1, "r²SCAN's_relaxation_energy_eV": 0.53, "change_in_a_larger_supercell_eV": -0.21}, {"from_charge": 1, "to_charge": 0, "G₀W₀'s_level_with_the_atoms_held_eV": 1.62, "r²SCAN's_relaxation_energy_eV": 0.9, "change_in_a_larger_supercell_eV": -0.07}]}, "(0/−1)": {"r²SCAN's_level_as_percent_of_HSE06's_gap": 19, "G₀W₀'s_level_above_its_valence_band_eV": 0.6, "as_percent_of_its_gap": 15, "steps": [{"from_charge": -1, "to_charge": 0, "G₀W₀'s_level_with_the_atoms_held_eV": 0.08, "r²SCAN's_relaxation_energy_eV": 0.52}]}, "(−1/−2)": {"r²SCAN's_level_as_percent_of_HSE06's_gap": 25, "G₀W₀'s_level_above_its_valence_band_eV": 1.01, "as_percent_of_its_gap": 25, "steps": [{"from_charge": -1, "to_charge": -2, "G₀W₀'s_level_with_the_atoms_held_eV": 2.18, "r²SCAN's_relaxation_energy_eV": 1.13, "change_in_a_larger_supercell_eV": -0.04}]}, "(−2/−3)": {"r²SCAN's_level_as_percent_of_HSE06's_gap": 32, "G₀W₀'s_level_above_its_valence_band_eV": 1.13, "as_percent_of_its_gap": 28, "steps": [{"from_charge": -3, "to_charge": -2, "G₀W₀'s_level_with_the_atoms_held_eV": 0.47, "r²SCAN's_relaxation_energy_eV": 0.66}]}}}}, "HSE06": {"method": {"name": "HSE06 supercell at one k-point, with the atoms relaxed from where r²SCAN left them after a search in PBEsol, and also from where the other hybrid did, and corrected for its size, with r²SCAN's changes of energy in a larger supercell of 130 atoms", "program": "Our DFT code, after the semilocal runs in VASP 6.6.1, with our own scripts for the search, the relaxations and the size correction", "known_error": "As it's run here, against 33 measured levels of 4d and 5d metals on a site (21 in Si or Ge), this method was 0.12 eV off on average, or 10% of the gap (32% at worst), and mostly too high, where guessing mid-gap is 26% off. Any that it didn't find in the gap (6) count as at its edge. That passed our mark. The tests of the method as it's run here weren't blind: the calculation, and our rules for which values count, were refined after results on those cases had been seen, though nothing was fitted to them."}, "values": {"host_band_gap_eV": 3.92, "stable_charges": [3, -1, -2, -3], "further_charges_may_be_stable": true, "transition_levels": [{"charges": "+3/-1", "above_valence_band_eV": 0.67, "below_conduction_band_eV": 3.24}, {"charges": "-1/-2", "above_valence_band_eV": 0.71, "below_conduction_band_eV": 3.21}, {"charges": "-2/-3", "above_valence_band_eV": 1.01, "below_conduction_band_eV": 2.91}], "capture_of_a_carrier": {"charge_before": -2, "captures": "electron", "zero_phonon_line_eV": 2.91, "relaxation_energy_eV": 1.3, "mean_phonon_energy_meV": 60, "huang_rhys_factor": null, "classical_barrier_to_nonradiative_capture_eV": 0.5, "emission_peak_if_radiative_eV": 1.61, "emission_width_at_300_K_eV": 0.73}}}, "DD-RSH-CAM": {"method": {"name": "DD-RSH-CAM supercell at one k-point, with the atoms relaxed from where r²SCAN left them after a search in PBEsol, and also from where the other hybrid did, and corrected for its size, with r²SCAN's changes of energy in a larger supercell of 130 atoms", "program": "Our DFT code, after the semilocal runs in VASP 6.6.1, with our own scripts for the search, the relaxations and the size correction", "known_error": "As it's run here, against 31 measured levels of 4d and 5d metals on a site (21 in Si or Ge), this method was 0.17 eV off on average, or 13% of the gap (32% at worst), and mostly too high, where guessing mid-gap is 25% off. Any that it didn't find in the gap (6) count as at its edge. That passed our mark. It gave no value for 2 more. The tests of the method as it's run here weren't blind: the calculation, and our rules for which values count, were refined after results on those cases had been seen, though nothing was fitted to them."}, "values": {"host_band_gap_eV": 4.42, "stable_charges": [3, 2, -2, -3], "further_charges_may_be_stable": true, "transition_levels": [{"charges": "+3/+2", "above_valence_band_eV": 0.81, "below_conduction_band_eV": 3.61}, {"charges": "+2/-2", "above_valence_band_eV": 0.88, "below_conduction_band_eV": 3.54}, {"charges": "-2/-3", "above_valence_band_eV": 1.07, "below_conduction_band_eV": 3.35}], "capture_of_a_carrier": {"charge_before": -2, "captures": "electron", "zero_phonon_line_eV": 3.35, "relaxation_energy_eV": 1.38, "mean_phonon_energy_meV": 63, "huang_rhys_factor": null, "classical_barrier_to_nonradiative_capture_eV": 0.7, "emission_width_at_300_K_eV": 0.76}}}}, "formation_energy_from_the_elements_in_mid_gap": {"about": "The guest comes from its element at 0 K, and any atom that it replaces returns to its own, so no compound limits their chemical potentials. The Fermi level is in the middle of HSE06's gap, and each method has its own lowest charge there. The elements have r²SCAN's structures and magnetic orders in each method, but for weak moments and moves worth under 0.05 eV, and any change that r²SCAN found in a larger supercell is added in each. Unless it's noted otherwise, the r²SCAN and rev-vdW-DF2 values are VASP's, shifted by our DFT code's difference from it on single points in r²SCAN. The HSE06 value comes from the same code and supercells as its levels, with no dispersion forces. The rev-vdW-DF2 value comes from single points in VASP on r²SCAN's structures and spins, at each charge within 0.5 eV of the lowest in r²SCAN. HSE06's and rev-vdW-DF2's formation energies haven't been checked against measurements. HSE06's value rests on elemental Zr, and a hybrid is poorly suited to a metal with partly filled d bands.", "r²SCAN": {"program": "VASP, shifted towards our DFT code", "charge": -3, "energy_eV": 9.41}, "HSE06": {"program": "our DFT code", "charge": -3, "energy_eV": 9.39, "by_charge_with_fermi_level_at_valence_band_top_eV": {"+3": 10.84, "−1": 13.54, "−2": 14.26, "−3": 15.27}}, "rev-vdW-DF2": {"program": "VASP, shifted towards our DFT code", "charge": -3, "energy_eV": 8.84}, "agreement": {"on_the_sign": "they agree", "spread_eV": 0.57, "spread_as_percent_of_the_mean_size": 6}}, "explaining_quantities": {"about": "These are for the first supercell, and the charges that came out stable, except those whose energy is only an estimate. Each functional relaxes from the last one's structure, and stops once it's predicted to gain under 8 meV more (16 in r²SCAN, after its first step), so distances may be a few hundredths of an Å off its own minimum, or still the last one's. One k-point can split bonds that should be equal, by as much as 6% for a soft centre in a narrow gap, and so a splitting of that size doesn't show a real distortion. A guest's move off its site may be false too. Orbitals are Kohn–Sham ones at the supercell's one k-point, which misses the band edges, and count from that functional's own valence-band top with no correction for the cell's charge, so they aren't transition levels. The nearest atoms needn't all be bonded.", "host_band_edges_on_r²SCAN's_structure_with_the_mean_potentials_aligned": {"r²SCAN": {"valence_band_top_eV": 0.0, "conduction_band_bottom_eV": 2.99}, "HSE06": {"valence_band_top_eV": -0.43, "conduction_band_bottom_eV": 3.45}}, "host_static_permittivity_in_r²SCAN_principal_values": [30.0, 177.4, 177.4], "r²SCAN": {"moments_and_shares": "within VASP's atomic spheres", "nearest_atoms_of_the_replaced_atom_Å": {"O": [2.02, 2.02, 2.02, 2.19, 2.19, 2.2]}, "by_charge": {"+4": {"is_settled": false, "nearest_atoms_Å": {"O": [2.02, 2.04, 2.13, 2.39, 2.5]}, "guest_off_its_site_Å": 0.16, "largest_move_of_a_host_atom_Å": 1.71, "the_cell's_moment_μB": 1, "moment_on_the_guest_μB": 0.01, "highest_filled_orbital": {"eV": 0.02, "percent_on_the_guest": 3}, "lowest_empty_orbital": {"eV": 0.51, "percent_on_the_guest": 5}}, "+3": {"nearest_atoms_Å": {"O": [1.99, 2.02, 2.04, 2.05, 2.53, 2.93]}, "guest_off_its_site_Å": 0.3, "largest_move_of_a_host_atom_Å": 1.66, "the_cell's_moment_μB": 0, "highest_filled_orbital": {"eV": -0.05, "percent_on_the_guest": 2}, "lowest_empty_orbital": {"eV": 1.09, "percent_on_the_guest": 32}}, "0": {"nearest_atoms_Å": {"O": [1.99, 2.01, 2.07, 2.08, 2.2, 2.3]}, "guest_off_its_site_Å": 0.15, "largest_move_of_a_host_atom_Å": 0.39, "the_cell's_moment_μB": 1, "moment_on_the_guest_μB": 0.28, "highest_filled_orbital": {"eV": -0.04, "percent_on_the_guest": 2}, "lowest_empty_orbital": {"eV": 0.55, "percent_on_the_guest": 31}}, "-1": {"is_settled": false, "nearest_atoms_Å": {"O": [2.0, 2.01, 2.06, 2.08, 2.31, 2.42]}, "guest_off_its_site_Å": 0.16, "largest_move_of_a_host_atom_Å": 0.44, "the_cell's_moment_μB": 0, "highest_filled_orbital": {"eV": 0.11, "percent_on_the_guest": 31}, "lowest_empty_orbital": {"eV": 1.11, "percent_on_the_guest": 40}}, "-2": {"nearest_atoms_Å": {"O": [2.12, 2.14, 2.22, 2.23, 2.24, 2.47]}, "guest_off_its_site_Å": 0.13, "largest_move_of_a_host_atom_Å": 0.46, "the_cell's_moment_μB": 1, "moment_on_the_guest_μB": 0.44, "highest_filled_orbital": {"eV": 0.39, "percent_on_the_guest": 44}, "lowest_empty_orbital": {"eV": 1.15, "percent_on_the_guest": 47}}, "-3": {"nearest_atoms_Å": {"O": [2.13, 2.14, 2.36, 2.4, 2.66, 2.67]}, "guest_off_its_site_Å": 0.46, "largest_move_of_a_host_atom_Å": 0.59, "the_cell's_moment_μB": 0, "highest_filled_orbital": {"eV": 0.61, "percent_on_the_guest": 53}, "lowest_empty_orbital": {"eV": 3.17, "percent_on_the_guest": 0}}}}, "HSE06": {"moments_and_shares": "Hirshfeld's and Voronoi's, in our DFT code", "nearest_atoms_of_the_replaced_atom_Å": {"O": [2.0, 2.01, 2.01, 2.21, 2.21, 2.22]}, "by_charge": {"+3": {"nearest_atoms_Å": {"O": [1.99, 2.03, 2.03, 2.56, 2.93]}, "guest_off_its_site_Å": 0.32, "largest_move_of_a_host_atom_Å": 1.66, "the_cell's_moment_μB": 0, "highest_filled_orbital": {"eV": -0.06, "percent_on_the_guest": 1}, "lowest_empty_orbital": {"eV": 1.99, "percent_on_the_guest": 27}}, "-1": {"nearest_atoms_Å": {"O": [1.98, 2.06, 2.07, 2.34, 2.44]}, "guest_off_its_site_Å": 0.19, "largest_move_of_a_host_atom_Å": 0.47, "the_cell's_moment_μB": 0, "highest_filled_orbital": {"eV": -0.18, "percent_on_the_guest": 1}, "lowest_empty_orbital": {"eV": 2.0, "percent_on_the_guest": 38}}, "-2": {"nearest_atoms_Å": {"O": [2.1, 2.14, 2.21, 2.25, 2.25, 2.47]}, "guest_off_its_site_Å": 0.11, "largest_move_of_a_host_atom_Å": 0.45, "the_cell's_moment_μB": 1, "moment_on_the_guest_μB": 0.5, "highest_filled_orbital": {"eV": -0.09, "percent_on_the_guest": 23}, "lowest_empty_orbital": {"eV": 2.0, "percent_on_the_guest": 48}}, "-3": {"nearest_atoms_Å": {"O": [2.12, 2.14, 2.39, 2.41, 2.74, 2.75]}, "guest_off_its_site_Å": 0.52, "largest_move_of_a_host_atom_Å": 0.58, "the_cell's_moment_μB": 0, "highest_filled_orbital": {"eV": 0.25, "percent_on_the_guest": 42}, "lowest_empty_orbital": {"eV": 4.17, "percent_on_the_guest": 0}}}}, "DD-RSH-CAM": {"moments_and_shares": "Hirshfeld's and Voronoi's, in our DFT code", "nearest_atoms_of_the_replaced_atom_Å": {"O": [2.0, 2.0, 2.01, 2.22, 2.22, 2.23]}, "by_charge": {"+4": {"is_settled": false, "nearest_atoms_Å": {"O": [2.02, 2.14, 2.18, 2.2, 2.4, 2.52]}, "guest_off_its_site_Å": 0.24, "largest_move_of_a_host_atom_Å": 1.8, "the_cell's_moment_μB": 1, "moment_on_the_guest_μB": 0.48, "highest_filled_orbital": {"eV": -0.1, "percent_on_the_guest": 1}, "lowest_empty_orbital": {"percent_on_the_guest": 6}}, "+3": {"nearest_atoms_Å": {"O": [2.02, 2.03, 2.57, 2.93]}, "guest_off_its_site_Å": 0.35, "largest_move_of_a_host_atom_Å": 1.65, "the_cell's_moment_μB": 0, "highest_filled_orbital": {"eV": -0.08, "percent_on_the_guest": 1}, "lowest_empty_orbital": {"eV": 2.54, "percent_on_the_guest": 28}}, "+2": {"nearest_atoms_Å": {"O": [2.03, 2.05, 2.46], "Pb": [3.15]}, "guest_off_its_site_Å": 0.24, "largest_move_of_a_host_atom_Å": 1.64, "the_cell's_moment_μB": 1, "moment_on_the_guest_μB": 0.0, "highest_filled_orbital": {"eV": -0.05, "percent_on_the_guest": 1}, "lowest_empty_orbital": {"eV": 2.59, "percent_on_the_guest": 36}}, "-2": {"nearest_atoms_Å": {"O": [2.09, 2.15, 2.22, 2.25, 2.27, 2.49]}, "guest_off_its_site_Å": 0.12, "largest_move_of_a_host_atom_Å": 0.47, "the_cell's_moment_μB": 1, "moment_on_the_guest_μB": 0.54, "highest_filled_orbital": {"eV": -0.2, "percent_on_the_guest": 2}, "lowest_empty_orbital": {"eV": 2.59, "percent_on_the_guest": 51}}, "-3": {"nearest_atoms_Å": {"O": [2.15, 2.19, 2.32, 2.39, 2.62, 2.63]}, "guest_off_its_site_Å": 0.36, "largest_move_of_a_host_atom_Å": 0.46, "the_cell's_moment_μB": 0, "highest_filled_orbital": {"eV": -0.12, "percent_on_the_guest": 33}, "lowest_empty_orbital": {"eV": 4.82, "percent_on_the_guest": 1}}}}}, "structure": {"host": {"relaxed_in": "r²SCAN", "relaxed_by": "our DFT code", "cell": {"a": 5.734, "c": 14.243}, "sites": [["Pb", "3a", 0, 0, 0], ["Pb", "3a", 0, 0, 0.4975], ["Zr", "3a", 0, 0, 0.7297], ["Ti", "3a", 0, 0, 0.2297], ["O", "9b", 0.1667, 0.8333, 0.2936], ["O", "9b", 0.1768, 0.8232, 0.7988]], "starting_structure": "a calculated one from the Materials Project"}, "defect_in_r²SCAN": {"supercell_vectors_Å": [[5.734, -6.621, -4.748], [-2.867, 8.276, -4.748], [5.734, 6.621, 4.748]], "the_16_nearest_atoms_from_the_guest_by_charge_Å": {"+4, not settled": [["O", -1.51, -0.84, 0.95], ["O", 1.57, 0.94, -0.85], ["O", -0.45, 1.72, 1.0], ["O", 0.38, -1.62, -1.34], ["O", -1.43, 0.86, -1.71], ["O", 2.44, 0.5, 0.18], ["Pb", -2.75, -1.3, -1.07], ["Pb", 0.03, 3.18, -0.97], ["Pb", -2.75, 1.47, 1.41], ["Pb", 0.01, 0.11, -3.49], ["Pb", 0.19, -3.29, 1.31], ["Pb", 0.18, -0.01, 3.55], ["Pb", 3.0, -1.66, -1.17], ["Ti", 0.19, -3.1, -2.44], ["Ti", -2.75, -1.63, 2.37], ["Pb", 3.09, 2.04, 1.58]], "+3": [["O", -1.61, -0.52, 1.05], ["O", 1.27, -1.04, 1.18], ["O", 1.53, 0.43, -1.28], ["O", -1.3, 0.68, -1.43], ["O", 0.07, -2.16, -1.31], ["O", -1.36, 2.38, 1.03], ["Pb", 0.12, -0.17, -3.24], ["Pb", 2.55, -1.86, -0.92], ["Pb", -2.74, -1.62, -0.9], ["Pb", 0.09, 3.12, -1.15], ["Pb", 2.9, 1.31, 1.45], ["Pb", 0.17, -3.26, 1.37], ["Pb", -3.15, 1.01, 1.56], ["Pb", 0.15, -0.22, 3.76], ["O", 1.24, 3.56, 1.03], ["Ti", -2.83, 1.5, -2.29]], "0": [["O", 1.36, -1.03, 1.03], ["O", 0.3, 1.68, 1.06], ["O", -0.19, -1.59, -1.32], ["O", -1.25, 1.06, -1.28], ["O", -1.78, -0.64, 1.12], ["O", 1.7, 0.66, -1.4], ["Pb", 0.09, 0.0, -3.19], ["Pb", -2.79, -1.57, -0.82], ["Pb", 2.8, -1.55, -0.85], ["Pb", 0.05, 3.22, -0.81], ["Pb", 2.72, 1.62, 1.48], ["Pb", -2.72, 1.66, 1.5], ["Pb", 0.27, -3.21, 1.46], ["Pb", 0.18, 0.04, 3.88], ["Ti", -2.84, 1.71, -2.25], ["Ti", 0.06, -3.34, -2.26]], "-1, not settled": [["O", 1.5, -0.79, 1.06], ["O", 0.2, 1.7, 1.05], ["O", 0.16, -1.59, -1.3], ["O", -1.28, 0.96, -1.33], ["O", -1.8, -0.74, 1.24], ["O", 1.78, 0.78, -1.45], ["Pb", 0.22, -0.01, -3.17], ["Pb", 2.69, -1.53, -0.9], ["Pb", -2.86, -1.47, -0.73], ["Pb", 0.09, 3.21, -0.79], ["Pb", 2.6, 1.5, 1.41], ["Pb", -2.7, 1.66, 1.54], ["Pb", 0.29, -3.26, 1.48], ["Pb", 0.19, 0.05, 3.88], ["Ti", -2.79, 1.7, -2.26], ["Ti", 0.06, -3.34, -2.27]], "-2": [["O", 1.67, -0.81, 1.03], ["O", 0.35, 1.86, 1.02], ["O", -1.26, 1.04, -1.51], ["O", 0.17, -1.69, -1.45], ["O", -1.8, -0.7, 1.13], ["O", 1.78, 0.72, -1.56], ["Pb", 0.18, 0.02, -3.21], ["Pb", 2.68, -1.56, -0.98], ["Pb", -2.81, -1.54, -0.82], ["Pb", 2.67, 1.45, 1.31], ["Pb", 0.15, 3.21, -0.89], ["Pb", -2.76, 1.69, 1.41], ["Pb", 0.29, -3.32, 1.38], ["Pb", 0.19, 0.02, 3.79], ["Ti", -2.73, -1.62, 2.43], ["Ti", -2.78, 1.68, -2.38]], "-3": [["O", 1.21, -1.58, 0.77], ["O", -0.61, 1.93, 0.72], ["O", 1.34, 0.5, -1.88], ["O", -2.14, -0.79, 0.76], ["O", -1.8, 0.77, -1.8], ["O", -0.58, -1.89, -1.8], ["Pb", 2.48, -1.76, -1.21], ["Pb", 2.68, 1.56, 1.08], ["Pb", -2.9, 1.43, 1.03], ["Pb", -0.42, 3.15, -1.23], ["Pb", -0.33, -0.11, -3.42], ["Pb", -2.86, -1.54, -1.26], ["Pb", -0.27, -0.08, 3.48], ["Pb", -0.32, -3.38, 1.06], ["Ti", 2.54, -1.82, 2.08], ["Ti", -0.31, 3.22, 2.09]]}}}, "notes": {"on all the methods": ["Charges from +4 to −3 were calculated, in a supercell of 60 atoms whose images lie 10.0 Å apart. There, at one mean-value k-point, away from Γ, VASP relaxed 149 defect structures with PBEsol, and then, with r²SCAN, the best at each charge that the defect held. A relaxation stops, often at its first step in the second functional, once it is predicted to gain under 4 meV more in the first or 8 meV in the second (16 after its first step), and that gain is counted. One that runs out of steps may have up to 50 meV left. The size correction (after Kumagai and Oba) uses a static permittivity of 30 to 177 by axis. Of the structures in PBEsol, 76 began from random distortions, at charges of +4, +3, +1, 0, −1, −2 and −3, and eight of these came to no usable end. Where PBEsol left other forms near the best there, the lowest few were relaxed in r²SCAN too. Last, 14 in PBEsol began from the best structure of a nearby charge. That stage, with its finds carried to nearby charges, lowered the first supercell's own state by 0.49 eV at +3 and 0.66 eV at +2. Since the first supercell's size can decide between close structures, ten more of them, at charges of +4, +3, +1, 0, −1, −2 and −3, were relaxed in r²SCAN in a larger one too. So were two that came of relaxing a winner's structure at a nearby charge in the first supercell, at charges of +3 and +2. For the charge +4 such a structure lies 0.27 eV (7% of HSE06's gap) below the earlier choice there, and 0.22 eV above it in the first supercell. It takes that one's place in both cells. A structure that was replaced didn't go on to the hybrids, in which it could be the lower.", "Only the nearest neighbours are listed, so longer bonds may be left out.", "Every value leaves out spin–orbit coupling, which in r²SCAN narrows the host's gap by 0.03 eV (1%).", "The host was relaxed with its symmetry kept. On a coarser k-mesh that both codes took, VASP's gap with the supercell's PAW files differs from our DFT code's in HSE06 by −0.056 eV (−1.4%), and in DD-RSH-CAM by +0.013 eV (+0.3%). The conduction-band bottom is set by our DFT code's gap, so depths below it from VASP's cells would change by as much against VASP's own.", "DD-RSH-CAM's share of exact exchange comes from the electronic permittivity in r²SCAN, and wasn't made self-consistent. Fitted to the screening in the random-phase approximation on r²SCAN's bands, its inverse range is 1.40 Å⁻¹.", "The search can still miss a lower structure. In 91 settled defects of a random sample, twelve further random starting structures at each charge that they held lowered the least energy at some Fermi level by over 0.1 eV in 11, in r²SCAN's first supercell. The median of those falls was 0.4 eV (17% of the gap), and the largest 1.9 eV. Counting unstable charges too, 27 of 424 states fell by over 0.1 eV. This record's values include no such further random structures.", "At a charge of +3, the stage with random starts replaced the search's earlier state, for a gain of under 0.5 eV. That earlier state may not have gone on to any larger supercell or hybrid, where it could be the lower. ", "To scale any error here, 0.1 eV is 2.6% of this crystal's gap in HSE06. The tests and other runs of ours that the methods' notes cite mostly used earlier builds of the programs."], "on r²SCAN": ["Aligned by the mean electrostatic potential, HSE06's valence-band top lies 0.43 eV below r²SCAN's, and its conduction-band bottom 0.46 eV above r²SCAN's, whose gap is 2.99 eV with the supercell's settings. Unless it is said below, a deep level stays put while those edges move, so its depth changes by that edge's shift.", "With r²SCAN, VASP also relaxed the states that are stable or nearly so in a larger supercell, of 130 atoms whose images lie 12.8 Å apart, and corrected them likewise. That changed their energies by +0.52 eV at +4, +0.61 eV at +3, +0.27 eV at +2, +0.07 eV at +1, −0.01 eV at 0, −0.01 eV at −1, −0.05 eV at −2 and −0.05 eV at −3. The results include those changes, while the structures and the relaxation that follows a capture are the first cell's. Any other charge takes the change of the nearest one that was repeated, or of that one's earlier structure where the larger cell chose another. Counting from the valence-band top, and with the structures that the larger cell chose, the first cell alone gave (+3/−1) at 0.80 eV; (−1/−2) at 1.03 eV; (−2/−3) at 1.24 eV. Not all of that is settled. A still larger cell might move (+3/0) by up to as much again, either way.", "The level (+3/0) takes more than one electron at once (negative U), and there the charge +2 lies 0.14 eV higher and +1 lies 0.01 eV higher.", "At a charge of −3, it has 4 O at 2.13 to 2.40 Å, where Zr had 6 O at 2.01 to 2.21 Å (of which 2 O are now 2.67 Å away), and lies 0.5 Å off the site. At a charge of −2, with one unpaired electron and 43% of the atoms' spin on one Ag, it has 6 O at 2.12 to 2.47 Å, where Zr had 6 O at 2.01 to 2.21 Å. At a charge of −1, it has 6 O at 2.00 to 2.42 Å, where Zr had 6 O at 2.01 to 2.21 Å. At a charge of 0, with one unpaired electron and 68% of the atoms' spin on one Ag and two O, it has 6 O at 1.99 to 2.30 Å, where Zr had 6 O at 2.01 to 2.21 Å. At a charge of +3, it has 4 O at 1.99 to 2.05 Å, where Zr had 6 O at 2.01 to 2.21 Å (of which 2 O are now 2.53 to 2.93 Å away), and lies 0.3 Å off the site, and one O atom has moved 1.7 Å away from the defect's site, and two O have formed a bond of 1.47 Å.", "These energies put the crystal 31 meV per atom above its competing phases of other formulas, so it is taken as level with them, which narrows the chemical potentials' range or fixes them.", "At a charge of −2 the defect can capture an electron from the conduction-band bottom, which frees 2.64 eV. The atoms then move, by 9.4 amu^½ Å in mass-weighted distance, and give 0.96 eV to phonons, so the emission peaks at 1.68 eV. Of that relaxation, 0.36 eV is the correction for the cell's size, mostly for the ions' polarisation beyond it. The motion and its forces are only those within the cell. By the forces that set off that motion, the phonons' mean energy is 60 meV. That makes the band 0.56 eV wide at half its height in the cold, and 0.62 eV at 300 K. The two states' parabolas cross 0.73 eV up, which is the classical barrier to capture without light. Any error in HSE06's gap passes into these energies. The two charges' structures weren't found in matching places and orientations, and copies that are alike in the crystal can differ in energy in this supercell at its one k-point. So the final state was relaxed again from its copy nearest the initial structure, and ended 0.13 eV higher. The forces lead towards that copy, so the relaxation and distance above are to it. Stiff modes rule the phonons' mean energy, and far softer ones the atoms' motion, so that Huang–Rhys factor can't be trusted. This isn't the light of a transition within Ag's own d or f shells, which wasn't calculated. The electron is taken from its band's edge, though by this method it first traps itself in this crystal, by 0.39 eV, which would lower the zero-phonon line by as much. In our tests of an earlier version of this method in GaN, emission peaks were 0.15 to 0.9 eV too low, or 4 to 26% of its gap.", "At a charge of +4, +3, +2 and −1 at least one starting structure didn't settle, or moved atoms too far out for this cell, and is left out. Where Ag has a partly filled d or f shell, its levels are less sure, since r²SCAN misplaces such a shell. The spin isn't settled, since in the first supercell, with two unpaired electrons the charge of −1 lies only about 0.05 eV higher than with none. The search stops at a charge of +4, though the defect may have more electrons to lose. So a level may be missing, and the formation energy too high where the Fermi level is low. Runs beyond it were made, but some didn't settle or moved atoms too far out for this cell.", "At a charge of +4 the last hole lies on the host, is repelled by the defect, and is bound by less than the valence-band top moves from r²SCAN to HSE06, so that charge isn't counted. Whether a charge more positive than +3 is stable isn't known, since that turns on an energy that this method can't give.", "These numbers aren't settled, and are only for information. With the Fermi level at the valence-band top, the formation energy came out at 1.39 eV at a charge of +4. Counted from the valence-band top, the runs put the level (+4/+3) at 0.00 eV.", "O₂ is taken as no richer than at 1000 K and 1 bar, and all else is at 0 K. With the Fermi level less than 1.82 eV below the conduction-band bottom its energy is below zero, so it would form until it had pushed the Fermi level back.", "In such a compound of Pb and Ti, HSE06's gap may be too wide as well as too narrow, and the levels' depths err with it. The edges' error also passes into the formation energies of charged states, and of those with a shallow or localised carrier.", "At a charge of +3, some of the holes are in a bond between the host's own O atoms. In r²SCAN the lowest such bond that we found in the perfect crystal, calculated likewise, has its own level (+2/0) 0.07 eV above the valence-band top. To move two of the defect's holes into one far away would cost 1.09 eV at +3.", "The chemical potentials rest on energies at 0 K in r²SCAN, by our DFT code, of the elements, the host and any competing phases, each relaxed within its symmetry and searched for lower magnetic states in small cells. Those phases were picked from lists of known and predicted crystals by earlier calculations and learned potentials' estimates, so one may have been missed. Unmeasured cells that seem to be only the host with a little of the guest weren't counted."], "on HSE06": ["Our DFT code then relaxed the perfect cell and 13 of the defect's structures in HSE06, on the same lattice. The perfect cell's atoms moved by up to 0.04 Å, which gained 0.07 eV, and the defect's structures were given the same moves beforehand. The valence-band top and the gap of 3.92 eV are HSE06's by our DFT code for the crystal's own cell, whose atoms were relaxed likewise, but on a k-mesh and with its symmetry kept. That widened the gap by 0.04 eV.", "At each structure's end our DFT code searched for a lower electronic state, with the net spin free. The atoms were held in that search, so it can miss a state that is lower only once they have moved. For the states that count it found none more than 0.03 eV lower.", "At a charge of +4 the defect was also relaxed from the structure and spin that it has in DD-RSH-CAM, which gave no clearly lower state that it holds tightly. At a charge of +2 the defect was also relaxed from the structure and spin that it has in DD-RSH-CAM, which gave the state that counts, whose gain on relaxing is from there. At a charge of 0 the defect was also relaxed from the structure and spin that it has in DD-RSH-CAM, which gave no clearly lower state that it holds tightly. At a charge of −3 the defect was also relaxed from the structure and spin that it has in DD-RSH-CAM, which gave no clearly lower state that it holds tightly.", "With r²SCAN, VASP also relaxed the states that are stable or nearly so in a larger supercell, of 130 atoms whose images lie 12.8 Å apart, and corrected them likewise. That changed their energies by +0.52 eV at +4, +0.61 eV at +3, +0.27 eV at +2, +0.07 eV at +1, −0.01 eV at 0, −0.01 eV at −1, −0.05 eV at −2 and −0.05 eV at −3. HSE06 wasn't run in that cell, and its energies at those charges are given the same changes. A still larger cell might move a level by up to as much again, either way. Any other charge takes the change of the nearest one that was repeated, or of that one's earlier structure where the larger cell chose another.", "As the Fermi level rises through the gap, the defect's charge goes from +3 to −1, then −2, then −3. (+3/−1) lies 0.67 eV above the valence-band top and 3.24 eV below the conduction-band bottom. It takes more than one electron at once (negative U), and there the charge +2 lies 0.05 eV higher, +1 lies 0.68 eV higher and 0 lies 0.36 eV higher. (−1/−2) lies 0.71 eV above the valence-band top and 3.21 eV below the conduction-band bottom. (−2/−3) lies 1.01 eV above the valence-band top and 2.91 eV below the conduction-band bottom.", "Counting from the valence-band top, the study from r²SCAN's energies, in HSE06's gap of 3.88 eV on r²SCAN's structure, has (+4/+3) at 0.00 eV; (+3/0) at 0.61 eV; (0/−1) at 0.73 eV; (−1/−2) at 0.98 eV; (−2/−3) at 1.23 eV. Not all of that study's levels are settled.", "At a charge of −3, it has 4 O at 2.12 to 2.41 Å, where Zr had 6 O at 2.00 to 2.23 Å (of which 2 O are now 2.74 Å away), and lies 0.5 Å off the site. At a charge of −2, with one unpaired electron and 48% of the atoms' spin on one Ag, it has 6 O at 2.10 to 2.47 Å, where Zr had 6 O at 2.00 to 2.23 Å.", "At a charge of +1 it can rearrange, but the best such structure that was found misses being stable by 0.68 eV where it comes nearest: it has 6 O at 1.94 to 2.04 Å, where Zr had 6 O at 2.00 to 2.23 Å, and lies 0.3 Å off the site.", "The defect's own relaxation in HSE06 gained 0.16 eV at +4, 0.12 eV at +3, 0.05 eV at +2, 0.17 eV at +1, 0.16 eV at 0, 0.08 eV at −1, 0.10 eV at −2 and 0.12 eV at −3.", "At a charge of −2 the defect can capture an electron from the conduction-band bottom, which frees 2.91 eV. The atoms then move, by 10.7 amu^½ Å in mass-weighted distance, and give 1.30 eV to phonons, so the emission peaks at 1.61 eV. Of that relaxation, 0.38 eV is the correction for the cell's size, mostly for the ions' polarisation beyond it. The motion and its forces are only those within the cell. By the forces that set off that motion, the phonons' mean energy is 60 meV. That makes the band 0.66 eV wide at half its height in the cold, and 0.73 eV at 300 K. The two states' parabolas cross 0.50 eV up, which is the classical barrier to capture without light. Any error in HSE06's gap passes into these energies. Stiff modes rule the phonons' mean energy, and far softer ones the atoms' motion, so that Huang–Rhys factor can't be trusted. This isn't the light of a transition within Ag's own d or f shells, which wasn't calculated. This hybrid's light, as it's calculated here, wasn't checked against measurement.", "At a charge of +4, +3, +2 and −1 at least one starting structure didn't settle, or moved atoms too far out for this cell, and is left out. Where Ag has a partly filled d or f shell, its levels are less sure, since its starting structures and spins come from semilocal functionals, and a hybrid too can misplace such a shell. The search stops at a charge of +4, though the defect may have more electrons to lose. So a level may be missing where the Fermi level is low. Runs beyond it were made, but some didn't settle or moved atoms too far out for this cell.", "In such a compound of Pb and Ti, HSE06's gap may be too wide as well as too narrow, and the levels' depths err with it.", "At a charge of +3, some of the holes are in a bond between the host's own O atoms. In HSE06 the lowest such bond that we found in the perfect crystal, calculated likewise, has its own level (+2/0) 0.20 eV above the valence-band top. To move two of the defect's holes into one far away would cost 1.64 eV at +3."], "on DD-RSH-CAM": ["Our DFT code then relaxed the perfect cell and 13 of the defect's structures in DD-RSH-CAM, on the same lattice. The perfect cell's atoms moved by up to 0.06 Å, which gained 0.17 eV, and the defect's structures were given the same moves beforehand. The valence-band top and the gap of 4.42 eV are DD-RSH-CAM's by our DFT code for the crystal's own cell, whose atoms were relaxed likewise, but on a k-mesh and with its symmetry kept. That widened the gap by 0.05 eV. DD-RSH-CAM's share of exact exchange falls from 100% at short range to 16% at long range, which is the inverse of the crystal's electronic permittivity, and is half way between at 0.3 Å. Where a band edge is made of d levels whose shell isn't full, DD-RSH-CAM's gap can be far too wide: by 1 to 3 eV in the monoxides from MnO to NiO (Liu et al., 2020, J. Phys.: Condens. Matter 32, 015502). In our tests it is 0.7 eV too wide in TiO₂, whose shell is empty, and in LiCoO₂, whose cobalt has no moment, it is 6.5 eV where HSE06 gives 4.2.", "A charge of +4 isn't counted, since in r²SCAN the last carrier at +4 lies on the host, and is repelled by the defect.", "At each structure's end our DFT code searched for a lower electronic state, with the net spin free. The atoms were held in that search, so it can miss a state that is lower only once they have moved. For the states that count it found none more than 0.03 eV lower.", "At a charge of +4 the defect was also relaxed from the structure and spin that it has in HSE06, which gave no clearly lower state that it holds tightly. At a charge of +2 the defect was also relaxed from the structure and spin that it has in HSE06, which gave no clearly lower state that it holds tightly. At a charge of 0 the defect was also relaxed from the structure and spin that it has in HSE06, which gave no clearly lower state that it holds tightly. At a charge of −3 the defect was also relaxed from the structure and spin that it has in HSE06, which gave no clearly lower state that it holds tightly.", "With r²SCAN, VASP also relaxed the states that are stable or nearly so in a larger supercell, of 130 atoms whose images lie 12.8 Å apart, and corrected them likewise. That changed their energies by +0.52 eV at +4, +0.61 eV at +3, +0.27 eV at +2, +0.07 eV at +1, −0.01 eV at 0, −0.01 eV at −1, −0.05 eV at −2 and −0.05 eV at −3. DD-RSH-CAM wasn't run in that cell, and its energies at those charges are given the same changes. A still larger cell might move a level by up to as much again, either way. Any other charge takes the change of the nearest one that was repeated, or of that one's earlier structure where the larger cell chose another.", "As the Fermi level rises through the gap, the defect's charge seems to go from +4 to +3, then +2, then −2, then −3. (+4/+3) isn't settled, and came out 0.25 eV above the valence-band top and 4.16 eV below the conduction-band bottom. (+3/+2) lies 0.81 eV above the valence-band top and 3.61 eV below the conduction-band bottom. (+2/−2) lies 0.88 eV above the valence-band top and 3.54 eV below the conduction-band bottom. It takes more than one electron at once (negative U), and there the charge +1 lies 1.37 eV higher, 0 lies 0.48 eV higher and −1 lies 0.30 eV higher. (−2/−3) lies 1.07 eV above the valence-band top and 3.35 eV below the conduction-band bottom.", "Counting from the valence-band top, the study from r²SCAN's energies, in HSE06's gap of 3.9 eV, has (+4/+3) at 0.00 eV; (+3/0) at 0.61 eV; (0/−1) at 0.73 eV; (−1/−2) at 0.98 eV; (−2/−3) at 1.23 eV. That puts (+4/+3) 3.88 eV, (+3/0) 3.27 eV, (0/−1) 3.15 eV, (−1/−2) 2.89 eV and (−2/−3) 2.64 eV below HSE06's conduction-band bottom. Not all of that study's levels are settled.", "At a charge of −3, it has 4 O at 2.15 to 2.39 Å, where Zr had 6 O at 1.99 to 2.24 Å (of which 2 O are now 2.63 Å away), and lies 0.4 Å off the site. At a charge of −2, with one unpaired electron and 50% of the atoms' spin on one Ag, it has 6 O at 2.09 to 2.49 Å, where Zr had 6 O at 1.99 to 2.24 Å. At a charge of +4, with one unpaired electron and 68% of the atoms' spin on three O and one Ag, it has 5 O at 2.02 to 2.40 Å, where Zr had 6 O at 1.99 to 2.24 Å (of which 1 O is now 2.52 Å away), and one O atom has moved 1.8 Å off its site, and two O have formed a bond of 1.28 Å.", "The defect's own relaxation in DD-RSH-CAM gained 0.74 eV at +4, 0.27 eV at +3, 0.63 eV at +2, 0.33 eV at +1, 0.61 eV at 0, 0.15 eV at −1, 0.22 eV at −2 and 0.34 eV at −3.", "At a charge of −2 the defect can capture an electron from the conduction-band bottom, which frees 3.35 eV. Of that relaxation, 0.40 eV is the correction for the cell's size, mostly for the ions' polarisation beyond it. The motion and its forces are only those within the cell. By the forces that set off that motion, the phonons' mean energy is 63 meV. That makes the band 0.69 eV wide at half its height in the cold, and 0.76 eV at 300 K. The two states' parabolas cross 0.70 eV up, which is the classical barrier to capture without light. Any error in DD-RSH-CAM's gap passes into these energies. Stiff modes rule the phonons' mean energy, and far softer ones the atoms' motion, so that Huang–Rhys factor can't be trusted. This isn't the light of a transition within Ag's own d or f shells, which wasn't calculated. This hybrid's light, as it's calculated here, wasn't checked against measurement.", "At a charge of +4, +3, +2 and −1 at least one starting structure didn't settle, or moved atoms too far out for this cell, and is left out. Where Ag has a partly filled d or f shell, its levels are less sure, since its starting structures and spins come from semilocal functionals, and a hybrid too can misplace such a shell. That near the valence-band top, and at so high a charge, (+4/+3) may not lie in the gap at all, given the error of the correction for the cell's size. The search stops at a charge of +4, though the defect may have more electrons to lose. So a level may be missing where the Fermi level is low. Runs beyond it were made, but some didn't settle or moved atoms too far out for this cell.", "The search can miss holes that are trapped on separate anions, and the hybrid was given a further start for them only where its notes say so, on one choice of atoms. So a state with several holes may lie lower than any here, by some tenths of an eV or more, which would move or add levels on the valence band's side.", "At a charge of +3 or +2, some of the holes are in a bond between the host's own O atoms. In DD-RSH-CAM the lowest such bond that we found in the perfect crystal, calculated likewise, has its own level (+2/0) 0.51 eV above the valence-band top. To move two of the defect's holes into one far away would cost 2.05 eV at +3 and 1.23 eV at +2."]}, "run_times": ["HSE06 single point, with a search for lower states, in our DFT code, 2 runs (60 atoms): 193 to 232 s each on 8 vCPUs (AMD EPYC, Intel Xeon).", "HSE06 relaxation, with a search for lower states, in our DFT code, 16 runs (60 atoms): 218 to 5,250 s each on 8 vCPUs (AMD EPYC, Intel Xeon).", "HSE06 band edges of the host in our DFT code (10 atoms): 26 s on 16 vCPUs (AMD EPYC).", "HSE06 relaxation of the host's own cell in our DFT code (10 atoms): 149 s on 8 vCPUs (Intel Xeon).", "HSE06 band edges of the host in our DFT code (10 atoms): 80 s on 8 vCPUs (Intel Xeon).", "DD-RSH-CAM single point, with a search for lower states, in our DFT code, 2 runs (60 atoms): 184 to 562 s each on 8 vCPUs (AMD EPYC).", "DD-RSH-CAM relaxation, with a search for lower states, in our DFT code, 16 runs (60 atoms): 348 to 5,444 s each on 8 vCPUs (AMD EPYC, Intel Xeon).", "DD-RSH-CAM band edges of the host in our DFT code (10 atoms): 46 s on 16 vCPUs (AMD EPYC).", "DD-RSH-CAM relaxation of the host's own cell in our DFT code (10 atoms): 126 s on 8 vCPUs (AMD EPYC).", "DD-RSH-CAM band edges of the host in our DFT code (10 atoms): 94 s on 8 vCPUs (AMD EPYC).", "HSE06 single point of a reference in our DFT code, 2 runs (1 to 2 atoms): 16 to 41 s each on 8 vCPUs (AMD EPYC).", "r²SCAN single point, with a search for lower states, in our DFT code, 7 runs (60 atoms): 40 to 185 s each on 8 vCPUs (AMD EPYC, Intel Xeon).", "r²SCAN single point of a reference in our DFT code, 2 runs (1 to 2 atoms): 4 to 8 s each on 8 vCPUs (AMD EPYC).", "G₀W₀ of the host in our DFT code (10 atoms): 34 s on 16 vCPUs (Intel Xeon).", "G₀W₀ of a doped supercell in our DFT code, 4 runs (60 atoms): 45 to 146 s each on 16 vCPUs (AMD EPYC, Intel Xeon)."]}